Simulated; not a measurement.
{"formula": "K4AgZn3F12", "space_group": "Im-3m", "property": "refractive index and optical absorption", "method": {"name": "r²SCAN by independent particles, moved to HSE06's gap, without excitons, local fields, phonons or spin–orbit coupling", "program": "dft", "known_error": "We have no test on magnets, and in our tests on 54 other crystals with direct gaps over 1.2 eV, it missed the refractive index measured below the gap by 3% on average."}, "notes": ["The onsets share the error of HSE06's gap. We have no test on such magnets, and in our tests on 44 magnetic insulators of 3d metals HSE06 missed the measured gap by 0.7 eV on average.", "The remaining notes are on the crystal's structure and ground state.", "r²SCAN can choose the wrong magnetic order, or give one to a crystal that really has none."], "caution": "Some of these results are doubtful; see the notes after them.", "structure": {"cell": {"a": 8.253}, "sites": [["K", "8c", 0.25, 0.25, 0.25], ["Ag", "2a", 0, 0, 0], ["Zn", "6b", 0, 0.5, 0.5], ["F", "12d", 0.25, 0, 0.5], ["F", "12e", 0.2635, 0, 0]], "relaxed_in": "r²SCAN", "starting_structure": "a calculated one from the Alexandria database"}, "values": {"refractive_index_at_long_wavelengths": 1.64, "electronic_permittivity": 2.68, "refractive_index_at_589_nm": 1.99, "abbe_number": null, "onset_of_direct_absorption_at_1_per_μm_eV": 2.0, "onset_above_band_gap_eV": 0.11, "onset_of_direct_absorption_at_10_per_μm_eV": 2.52, "direct_absorption_at_589_nm_per_μm": 6.3, "efficiency_of_an_ideal_solar_cell_0.5_μm_thick_by_direct_absorption_percent": 20.6}, "ground_state": {"method": "r²SCAN", "program": "dft", "energy_above_hull_meV_per_atom": 22, "magnetic_order": "antiferromagnetic"}, "notes_on_the_results": {"notes": ["Every transition is moved up by 1.59 eV, which makes the least direct gap 1.99 eV, as in HSE06. The band gap in HSE06 is 1.89 eV, and without phonons nothing is absorbed between the two. The calculated cell, of 40 atoms, is nearly 8 copies of a smaller one, whose bands it folds together, so the least direct gap here may be an indirect gap of that smaller cell.", "The transition across r²SCAN's least direct gap is forbidden or nearly so: its Kane energy 2|p|²/m is under 0.01 eV. No transition at that point up to 3.0 eV higher has a mean Kane energy of 1 eV.", "Some polarisation reaches 1 per μm at 1.99 eV, and at 2.10 eV all of them do, a spread of 0.11 eV.", "Up to 9 eV, the mean ε₂, smoothed by 0.1 eV, has 5 peaks, of which the lowest in energy and the most prominent are 1.1 at 2.2 eV, 1.8 at 2.7 eV, 1.3 at 3.8 eV and 0.26 at 7.2 eV.", "Light of 589 nm lies above the direct gap, so the index there is the real part of a complex one, which we haven't tested and which can change fast with the wavelength. The mean index doesn't rise from 656 nm to 486, where it is 1.82 and 1.74, so it has no Abbe number.", "Sunlight (AM1.5G) offers 17.2 mA/cm² above the band gap of 1.89 eV, of which a film 500 nm thick on a mirror, with no reflection at its front, absorbs 14.2 by direct transitions. With only the radiative loss of a perfect absorber with that gap, a film's efficiency would be 20.6%. That is as uncertain as the absorption near the edge.", "The shift exceeds the gap that it corrects, so the strength of the absorption near the edge is uncertain. Where that absorption is strong, the index is uncertain too, even at long wavelengths. In a magnet one shift for all transitions is crude, and those within an ion's own shell, which colour many such crystals, are missing. Its magnetic order, with its orbitals, has less symmetry than the given structure, and so adds to any difference between polarisations. Domains, or warmth, would average that part out.", "The order of its spins splits polarisations that the given structure makes alike, so the spread of the onsets is unsure, and the birefringence may owe something to that order.", "The remaining notes are on the crystal's structure and ground state.", "A distortion to a lower symmetry strains the crystal by up to 1.5% and shifts atoms by up to 0.07 Å, which is averaged out in the structure that is given.", "Without a U, the gap in r²SCAN of a compound with moments on an open d shell can be several times too narrow."]}, "run_times": {"this_property": ["HSE06 single point with band energies (40 atoms, 16 k-points, bands at 3 k-points, spin-polarised): 46 s on 32 vCPUs (AMD EPYC).", "r²SCAN single point with independent-particle optics (40 atoms, 96 k-points, 48-point k-mesh for the optics, 295 bands, k·p interpolation between the k-points, spin-polarised): 73 s on 16 vCPUs (AMD EPYC).", "r²SCAN single point with independent-particle optics (40 atoms, 96 k-points, 1 k-point for the optics, 46 empty bands, spin-polarised): 2.5 min on 16 vCPUs (Intel Xeon).", "Together these used 83 vCPU-minutes."]}}